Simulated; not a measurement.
{"formula": "Zr5TaSi4", "space_group": "P4/m", "property": "Raman spectrum", "method": {"name": "harmonic modes at Γ, from force constants by perturbation theory in r²SCAN", "program": "The DFT code, with our own scripts for the modes and their symmetries", "known_error": "In our tests on 8 metals, half of 23 measured Raman lines were met within 2.1%, but three were 13 to 15% off."}, "notes": ["Only a few kinds of bond are examined in naming a mode's motion, so it may also stretch others.", "The lines' areas aren't calculated.", "The k-points can move a metal's low modes far: in our tests a denser mesh raised one by half in one metal, and made a large imaginary one real in another.", "The values leave out spin–orbit coupling."], "caution": "Some of these results are doubtful; see the notes after them.", "values": {"lines_allowed_by_symmetry": 10, "strongest_line_cm-1": null, "strongest_line_percent_of_area": null, "strongest_line_efficiency_1e-9_per_cm_per_sr": null, "total_efficiency_1e-9_per_cm_per_sr": null, "lines": [{"frequency_cm-1": 139, "symmetry": "Bg", "kinetic_energy_and_motion": "Zr 95%"}, {"frequency_cm-1": 164, "symmetry": "Ag", "kinetic_energy_and_motion": "Zr 93%"}, {"frequency_cm-1": 170, "symmetry": "Ag", "kinetic_energy_and_motion": "Zr 93%"}, {"frequency_cm-1": 177, "symmetry": "Eg", "kinetic_energy_and_motion": "Zr 90%"}, {"frequency_cm-1": 215, "symmetry": "Bg", "kinetic_energy_and_motion": "Zr 99%"}, {"frequency_cm-1": 318, "symmetry": "Eg", "kinetic_energy_and_motion": "Si 90%"}, {"frequency_cm-1": 324, "symmetry": "Bg", "kinetic_energy_and_motion": "Si 94%"}, {"frequency_cm-1": 331, "symmetry": "Ag", "kinetic_energy_and_motion": "Si 93%"}, {"frequency_cm-1": 409, "symmetry": "Ag", "kinetic_energy_and_motion": "Si 93%; stretches Si–Si"}, {"frequency_cm-1": 420, "symmetry": "Bg", "kinetic_energy_and_motion": "Si 100%; stretches Si–Si"}], "optical_modes_by_where_symmetry_allows_them": {"Raman": "4Ag + 4Bg + 2Eg", "infrared": "3Au + 5Eu", "neither Raman nor infrared": "2Bu"}}, "structure": {"cell": {"a": 6.978, "c": 3.732}, "sites": [["Zr", "1a", 0, 0, 0], ["Zr", "4k", 0.1794, 0.3296, 0.5], ["Ta", "1c", 0.5, 0.5, 0], ["Si", "4j", 0.1258, 0.6215, 0]], "relaxed_in": "r²SCAN", "starting_structure": "a calculated one, made by putting other elements into a structure from the Materials Project or the Crystallography Open Database and relaxing it with the learned potential PET-OMat"}, "ground_state": {"method": "r²SCAN", "program": "dft", "energy_above_hull_meV_per_atom": 7, "magnetic_order": "none"}, "notes_on_the_results": {"notes": ["In r²SCAN the crystal has no gap, so any laser would be in resonance.", "A separate calculation of its harmonic spectrum, by frozen waves, found no imaginary mode at its own wavevectors."]}, "run_times": {"this_property": ["r²SCAN DFPT Γ-point phonons with their ground state (10 atoms, 450 k-points): 14 min on 16 vCPUs (Intel Xeon)."]}}